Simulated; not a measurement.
{"material": "amorphous AlN", "defect": "Mg in place of Al", "method": "These results are calculated by density functional theory, in the hybrid HSE06 unless a key names another functional. The film is modelled by 6 periodic cells, with no surface, which were chosen from 12 for a low energy and a wide gap. First the learned potential PET-MAD-S 1.6 quenched them from the melt at about 100 K/ps, with springs to keep hot anions from pairing. r²SCAN then aged each by keeping whichever of over 100 local disturbances lowered it, and r²SCAN+rVV10 relaxed it to zero stress. Plain r²SCAN then relaxed its atoms once more. Each site is a random Al atom of a cell. The film only relaxes about the defect, and isn't melted or annealed with it, so an impurity that was there during growth may be bonded otherwise. Our plane-wave PAW DFT code relaxed each charge at fixed volume and spin, first in r²SCAN (500 eV) from distorted starts and from the neighbouring charges' structures, and then in HSE06 (450 eV) from the best of those, at the k-point (¼, ¼, ¼), with Γ too for the band edges. Spin–orbit coupling and zero-point motion are left out. Charged cells have Kumagai and Oba's correction, and vertical levels that of Gake et al., both in our own code, with the film's dielectric constants from perturbation theory in r²SCAN, at Γ in one to three of its cells.", "known_error": "In our tests, mostly on vacancies, H and main-group guests in oxides and nitrides, a site's thermodynamic level in HSE06 moved by 0.05 eV in VASP at the same structures (root mean square), by 0.2 in a cell four times as large, and by 0.2 with 60% more starts, which moved a mean of six sites by 0.1. Most hardly moved, and a few by 1 eV or more. Those starts moved HSE06's vertical levels by 0.4 eV, and formation energies in both HSE06 and r²SCAN by 0.2, apart from two sites in Si₃N₄. Where we compared them, HSE06's gaps of such cells lay from about 1.5 eV under measured ones (SiO₂ and AlN) to about 1 over (Nb₂O₅), so whether a level near an edge is in a real film's gap isn't settled.", "check_against_measurements": "We found no measured level of an identified defect in an amorphous nitride. In HSE06, eleven vertical levels in amorphous oxides were 0.9 eV from measured absorption, photoemission and detrapping energies (root mean square), which misses our bar of 0.6, though an absorption also has the attraction that these leave out. The error in a change was 1.2 eV, against 2.1 for predicting none. HSE06's thermodynamic levels in two silicate glasses failed against redox potentials in melts: under 80% of pairs were in order, and changes were worse than predicting none. A melt compensates each charge and these cells don't, and the errors follow the defect's charge, by about 1 eV for each unit.", "definitions": "A level is the Fermi level at which two relaxed charges are equal in energy, whatever barrier lies between them. A vertical level keeps the atoms of its first charge, and has no attraction between electron and hole. Each method's edges are its own highest filled and lowest empty levels of the same cell with nothing added. They can be tail states, and they and the film's own traps can lie on the miscoordinated atoms that a fast quench leaves. U is the level at which a charge gains an electron less that at which it loses one. It is given only at sites where every carrier is on or beside the defect, and the spin on the Mg changes in both steps with no bond between anions made or broken, so its mean needn't be the difference of the mean levels. A carrier counts as spread if under about half of it lies in a sphere of 15 atoms' volume. So small a cell can't hold a shallow, hydrogen-like state. A state with no unpaired electron is spin-restricted. Each method has its own state of each charge, which is the lowest that it found, except that one with a spread carrier has to be 0.7 eV lower to count, and one with a carrier trapped elsewhere 0.5 eV. Charges that weren't tried can be lower, as the film itself can trap further carriers. A bond is any contact within 0.45 Å of the covalent radii's sum that no third atom bridges at over 80°. Formation energies have the Fermi level at the method's own valence edge, and exchange atoms with hcp Mg and fcc Al. They leave out what the glass itself gained, where undoing the defect shows a gain. If the Mg held all the change, its formal valence would be the charge plus 3.", "charges_tried": ["0", "−1"], "sites": 6, "levels": [{"charges": "0/−1", "above_valence_edge_in_hse06_ev": {"mean": 0.88, "standard_deviation": 0.25, "sites": 6}, "below_conduction_edge_in_hse06_ev": {"mean": 2.64, "standard_deviation": 0.31, "sites": 6}, "above_valence_edge_by_site_in_hse06_ev": [0.93, 0.69, 1.0, 0.51, 0.92, 1.22], "above_valence_edge_where_all_carriers_are_on_or_beside_the_defect_in_hse06_ev": {"mean": 0.81, "standard_deviation": 0.37, "sites": 3}, "above_valence_edge_in_r2scan_ev": {"mean": 0.38, "standard_deviation": 0.25, "sites": 6}, "notes_on_hse06": ["At 3 of the 6 sites a carrier lies mainly on the film's atoms beyond the defect's first neighbours at charge 0, in a trap that the film has anyway or that the defect made.", "At 3 of the 6 sites the spin changes on the atoms beside the Mg, and hardly on the Mg itself."]}], "vertical_levels": [{"from_charge": "0", "to_charge": "−1", "above_valence_edge_in_hse06_ev": {"mean": 2.05, "standard_deviation": 0.56, "sites": 3}, "below_conduction_edge_in_hse06_ev": {"mean": 1.47, "standard_deviation": 0.62, "sites": 3}, "above_valence_edge_by_site_in_hse06_ev": [null, 2.48, null, 1.42, null, 2.25], "notes_on_hse06": ["At 3 of the 6 sites there is no value, as a carrier lay away from the defect, the orbital nearest the gap wasn't the defect's, the changed state wasn't found on it, or a calculation failed. The mean leaves such sites out."]}, {"from_charge": "−1", "to_charge": "0", "above_valence_edge_in_hse06_ev": {"mean": -0.05, "sites": 1}, "below_conduction_edge_in_hse06_ev": {"mean": 3.52, "sites": 1}, "above_valence_edge_by_site_in_hse06_ev": [null, null, null, null, null, -0.05], "notes_on_hse06": ["At 5 of the 6 sites there is no value, as a carrier lay away from the defect, the orbital nearest the gap wasn't the defect's, the changed state wasn't found on it, or a calculation failed. The mean leaves such sites out.", "At 1 of the 6 sites it lies within the valence band."]}], "states_in_hse06": [{"charge": "0", "sites_by_where_its_carriers_lie": {"some trapped elsewhere in the film": 3, "on or beside the defect": 3}, "sites_where_it_is_the_lowest_of_the_charges_tried_somewhere_in_the_gap": 6, "sites_by_unpaired_electrons": {"1": 6}, "sites_by_element_with_most_spin": {"N": 6}, "the_guests_spin_and_bonds_are_of": "the 3 of these sites with no carrier elsewhere", "spin_on_the_added_Mg_where_the_state_has_unpaired_electrons": {"mean": 0.01, "standard_deviation": 0.0, "sites": 3}, "bonds_of_the_added_Mg": {"N": {"mean_number": 4.3, "mean_length_angstrom": 2.07}}, "formation_energy_in_r2scan_ev": {"mean": 2.41, "standard_deviation": 0.52, "sites": 6}}, {"charge": "−1", "sites_where_it_is_the_lowest_of_the_charges_tried_somewhere_in_the_gap": 6, "sites_by_unpaired_electrons": {"0": 6}, "bonds_of_the_added_Mg": {"N": {"mean_number": 4.0, "mean_length_angstrom": 2.05}}, "formation_energy_in_r2scan_ev": {"mean": 2.78, "standard_deviation": 0.61, "sites": 6}}], "film": {"cells": 6, "atoms_in_a_cell": {"Al": 54, "N": 54}, "atoms_of_all_its_cells_by_number_of_bonds_in_r2scan": {"Al": {"3": 6, "4": 301, "5": 17}, "N": {"3": 14, "4": 291, "5": 19}}, "density_in_r2scan_rvv10_g_per_cm3": 3.12, "static_dielectric_constant_in_r2scan": 9.81, "electronic_dielectric_constant_in_r2scan": 4.37, "gap_in_hse06_ev": 3.52, "gap_in_r2scan_ev": 2.77, "cells_found_to_trap_one_hole_stably_with_nothing_added_in_hse06": "6 of 6", "level_of_that_hole_above_valence_edge_in_hse06_ev": {"mean": 0.6, "standard_deviation": 0.09, "sites": 6}, "cells_found_to_trap_one_electron_stably_with_nothing_added_in_hse06": "5 of 6", "level_of_that_electron_above_valence_edge_in_hse06_ev": {"mean": 3.32, "standard_deviation": 0.23, "sites": 6}}, "run_times": ["a batch of r²SCAN relaxations in our DFT code, 46 runs (108 atoms): 9 to 375 s each on 16 vCPUs (AMD EPYC).", "a batch of r²SCAN single points in our DFT code, 6 runs (108 atoms): 7 to 10 s each on 16 vCPUs (AMD EPYC).", "a batch of HSE06 relaxations in our DFT code, 24 runs (108 atoms): 35 to 714 s each on 16 vCPUs (AMD EPYC).", "a batch of HSE06 single points in our DFT code, 9 runs (108 atoms): 16 to 151 s each on 16 vCPUs (AMD EPYC)."]}